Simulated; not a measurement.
{"formula": "SrSn2Te3", "space_group": "Immm", "property": "relaxed structure and formation energy", "method": {"name": "r²SCAN+rVV10", "program": "our DFT code", "known_error": "On compounds with a large volume per atom in our tests, it missed measured formation enthalpies by 0.06 eV per atom and volumes by 1.7% on average. Its competing phases and elements may have used any of our builds. Put on one zero, their energies agreed within 0.13 meV per atom in nine of ten, but about one magnetic run in fifty ended in another state."}, "notes": ["A learned potential took the relaxation's first steps, and DFT finished it. No distortion of lower symmetry was looked for, except any that an order of spins or orbitals brings, so the crystal may be unstable against one.", "The values with spin–orbit coupling rest on a further run, with no atom moved. All the others leave it out. In our tests on six compounds, our DFT code and VASP differed by 0.01 eV per atom on average in the coupling's effect on the formation energy.", "The hull is built from a list of measured and predicted phases of these elements, in the same method. Most of those were relaxed by a learned potential and then loosely by DFT, which in a few left the potential's cell as it was.", "A label such as Te1 counts that element's sites, in the structure's order.", "The formation energy is relative to fcc Sr (ferromagnetic in r²SCAN+rVV10, unlike the real metal; the moments lower that metal by about 8 meV per Sr atom), grey Sn and trigonal Te.", "Our list of phases has no other structure of this formula, so none was compared.", "Without spin–orbit coupling, a narrow gap in r²SCAN+rVV10 of a compound of Sb, Te, Hg or Tl can be too wide as well as too narrow.", "With spin–orbit coupling a gap in r²SCAN+rVV10 is usually too narrow, so it needn't be nearer the real one than the gap without."], "values": {"formation_energy_eV_per_atom": -0.828, "energy_above_hull_meV_per_atom": 41, "cohesive_energy_eV_per_atom": 3.56, "band_gap_eV": 0.77, "gap_is_direct": false, "least_direct_gap_eV": 0.83, "density_g_per_cm3": 5.8, "volume_Å3_per_atom": 33.8, "magnetic_order": "none", "formation_energy_with_spin_orbit_eV_per_atom": -0.816, "band_gap_with_spin_orbit_eV": 0.67, "least_direct_gap_with_spin_orbit_eV": 0.67, "dimensions_of_bonding": 3, "is_polar": false, "nearest_neighbours_Å": {"Sn–Te": 3.18, "Sr–Te": 3.22}, "neighbours": {"Sr": "6 Te (2 at 3.22 and 4 at 3.31 Å) [SrTe₆ octahedron]", "Sn": "6 Te (2 at 3.18 and 4 at 3.23 Å) [SnTe₆ octahedron]", "Te1": "2 Sr at 3.22 Å and 4 Sn at 3.23 Å", "Te2": "4 Sn (2 at 3.18 and 2 at 3.23 Å) and 2 Sr at 3.31 Å"}, "lowest_mixture_of_other_formulas": [{"formula": "SnTe", "space_group": "Fm-3m", "share_of_atoms": 0.667, "formation_energy_eV_per_atom": -0.283, "structure_is_from": "the Materials Project"}, {"formula": "SrTe", "space_group": "Fm-3m", "share_of_atoms": 0.333, "formation_energy_eV_per_atom": -2.04, "structure_is_from": "the Materials Project"}], "energy_above_that_mixture_meV_per_atom": 41}, "structure": {"cell": {"a": 4.565, "b": 6.447, "c": 13.784}, "sites": [["Sr", "2a", 0, 0, 0], ["Sn", "4i", 0, 0, 0.3347], ["Te", "2d", 0.5, 0, 0.5], ["Te", "4j", 0.5, 0, 0.1741]], "relaxed_in": "r²SCAN+rVV10", "before_relaxation": {"source": "a calculated one from the Alexandria database", "space_group": "Immm", "cell": {"a": 4.614, "b": 6.507, "c": 13.913}, "sites": [["Sr", "2a", 0, 0, 0], ["Sn", "4i", 0, 0, 0.3349], ["Te", "2d", 0.5, 0, 0.5], ["Te", "4j", 0.5, 0, 0.1736]]}}, "notes_on_the_results": {"notes": ["Through its 6 Te, Sr shares edges with 2 Sr and 10 Sn, and corners with 2 Sr (Sr–Te–Sr 180°) and 4 Sn. Through its 6 Te, Sn shares edges with 5 Sr and 7 Sn, and corners with 2 Sr and 4 Sn (Sn–Te–Sn 176 to 180°).", "The relaxed crystal is itself among the listed phases, one from Alexandria.", "No moments survive from a start with parallel spins.", "The band gap is indirect, from a point near k = (0, 0.58, 0) to the zone-boundary point k = (0.5, 0.5, 0). The least direct gap lies at a point near k = (0, 0.58, 0). Here k is in the reciprocal axes of the conventional cell."]}, "run_times": {"relaxation_and_ground_state": ["The learned potential PET-MAD, first guess at the structure, which DFT may not use (6 atoms): 16 s on 4 vCPUs (AMD EPYC).", "Our DFT code, r²SCAN+rVV10 single point, 2 runs (6 atoms): 13 s (64 k-points) and 16 s (48 k-points, spin-polarised) on 4 vCPUs (AMD EPYC).", "Our DFT code, r²SCAN+rVV10 relaxation (6 atoms, 120 k-points, 6 steps): 29 s on 4 vCPUs (AMD EPYC).", "Our DFT code, r²SCAN+rVV10 relaxation (6 atoms, 192 k-points, 4 steps): 12 s on 16 vCPUs (AMD EPYC).", "Our DFT code, r²SCAN+rVV10 single point with band energies (6 atoms, 135 k-points, bands at 116 k-points): 8 s on 16 vCPUs (AMD EPYC).", "Our DFT code, r²SCAN+rVV10 single point with band energies, 3 runs (6 atoms, 135 k-points): from 14 s (bands at 10 k-points) to 22 s (bands at 47 k-points) on 4 vCPUs (AMD EPYC), summing to 55 s.", "Our DFT code, r²SCAN+rVV10+SOC single point with band energies, 2 runs (6 atoms, 64 k-points): 7 s (bands at 10 k-points) and 19 s (with a search for the band edges over many further k-points) on 16 vCPUs (AMD EPYC).", "Together these used 21 vCPU-minutes."]}}